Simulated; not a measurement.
{"formula": "Ba3Ti2O7", "space_group": "Fmm2", "property": "band gap under pressure", "method": {"name": "r²SCAN, from cells of slightly less and more volume with the shape and atoms relaxed, at 0 K", "program": "dft", "known_error": "In our tests of r²SCAN on nine mostly stiff crystals without moments, the gap's dE/d ln V was on average 1.0 eV from the measured one and its dE/dP 7 meV per GPa, though a soft crystal's error per GPa can be many times that."}, "notes": ["The remaining notes are on the crystal's structure and ground state.", "The gap in r²SCAN is typically 20 to 30% too narrow, by our tests."], "structure": {"cell": {"a": 5.697, "b": 21.234, "c": 5.714}, "sites": [["Ba", "4a", 0, 0, 0], ["Ba", "8c", 0, 0.1835, 0.0013], ["Ti", "8c", 0, 0.0949, 0.4881], ["O", "4a", 0, 0, 0.515], ["O", "8c", 0, 0.1861, 0.5145], ["O", "16e", 0.2449, 0.0945, 0.266]], "relaxed_in": "r²SCAN", "starting_structure": "a calculated one from the Materials Project"}, "values": {"gap_slope_with_pressure_meV_per_GPa": -59.1, "gap_slope_with_log_volume_eV": 5.88, "least_direct_gap_slope_with_log_volume_eV": 8.3, "hydrostatic_bulk_modulus_GPa": 99.5}, "ground_state": {"method": "r²SCAN", "program": "dft", "energy_above_hull_meV_per_atom": 5, "band_gap_eV": 2.77, "magnetic_order": "none"}, "notes_on_the_results": {"notes": ["With 2% less and more volume (steps of 0.02 in ln V), and the shape and atoms relaxed, the pressure changes by +2.14 and −1.84 GPa, which is a bulk modulus of 99.5 GPa. Each 1% of volume changes a by 0.37%, b by 0.19% and c by 0.44%.", "The r²SCAN gap changes by −124 meV when squeezed and by +111 meV when stretched, so dE/d ln V is 5.88 eV and dE/dP is −59.1 meV per GPa.", "The least direct gap changes by −179 meV when squeezed and by +153 meV when stretched, so its dE/d ln V is 8.30 eV and its dE/dP is −83.4 meV per GPa."]}, "run_times": {"this_property": ["r²SCAN relaxation in a fixed cell, 8 runs (12 atoms, 243 k-points): from 19 s (6 steps) to 84 s (8 steps) on 16 vCPUs, summing to 5.3 min.", "r²SCAN single point with band energies, 3 runs (12 atoms, 64 k-points, bands at 42 k-points): 20 to 32 s each on 4 vCPUs, summing to 74 s.", "Together these used 89 vCPU-minutes."]}}